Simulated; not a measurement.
{"formula": "Mn3OF8", "space_group": "P-1", "property": "effective masses", "method": {"name": "r²SCAN+U without spin–orbit coupling or phonons, as the bare bands' conductivity masses, averaged over each edge's carriers at 300 K", "program": "The DFT code and BoltzTraP2 26.3.1"}, "notes": ["A carrier's mass is the harmonic mean over directions.", "The distance to the next band is the least at one k-point, among the states within 0.1 eV of the edge.", "A density-of-states mass is that of one band with both spins which would hold as many carriers.", "The moments are held in their order, which a real crystal may have lost at 300 K. Another order, even of nearly the same energy, can halve or double a heavy mass.", "Values are capped at 50 mₑ. A heavier mass is only rough, and the interpolation's noise can make it far too light.", "These masses can depend strongly on the U, and with the same U two codes differed by a quarter in one of our tests. Real carriers in such a crystal may hop as small polarons, which are left out.", "Coordinates of k are in the reciprocal axes of the conventional cell.", "The remaining notes are on the crystal's structure and ground state.", "In our tests on five chlorides and bromides, the gap in r²SCAN with a U was up to 1.5 eV too narrow. We have tested no fluoride, whose gap may be several eV too narrow.", "r²SCAN+U can choose the wrong magnetic order, or give one to a crystal that really has none.", "With a U, an order of the d orbitals can distort a crystal far more than it really does."], "caution": "Some of these results are doubtful; see the notes after them.", "structure": {"cell": {"a": 4.903, "b": 4.965, "c": 13.344, "alpha": 89.39, "beta": 88.32, "gamma": 60.89}, "sites": [["Mn", "1a", 0, 0, 0], ["Mn", "1b", 0, 0, 0.5], ["Mn", "2i", 0.3307, 0.3571, 0.3284], ["Mn", "2i", 0.3514, 0.3518, 0.828], ["O", "2i", 0.3497, 0.6369, 0.2543], ["F", "2i", 0.0019, 0.6224, 0.7398], ["F", "2i", 0.0419, 0.6657, 0.4182], ["F", "2i", 0.0709, 0.3067, 0.9111], ["F", "2i", 0.2779, 0.056, 0.42], ["F", "2i", 0.302, 0.6907, 0.9176], ["F", "2i", 0.3102, 0.9565, 0.0867], ["F", "2i", 0.3579, 0.6957, 0.5885], ["F", "2i", 0.3982, 0.9739, 0.745]], "relaxed_in": "r²SCAN+U (U = 1.7 eV on Mn)", "starting_structure": "a calculated one from the Materials Project"}, "values": {"electron_mass_mₑ": 4.6, "electron_masses_by_direction_mₑ": {"at 4° from [1−10]": 2.0, "at 19° from [110]": 9.2, "at 19° from the normal to the ab plane": 34}, "electron_density_of_states_mass_mₑ": 3.0, "effective_density_of_conduction_states_at_300_K_per_cm3": 1.3e+20, "conduction_bottom_at": "zone-boundary point k = (0.5, 0, 0)", "distance_to_the_next_conduction_band_of_its_spin_eV": 0.33, "distance_to_the_conduction_bottom_of_the_other_spin_eV": 1.94, "hole_mass_mₑ": 7.6, "hole_masses_by_direction_mₑ": {"at 3° from [1−10]": 2.8, "at 13° from [110]": 35, "at 12° from the normal to the ab plane": "over 50"}, "hole_density_of_states_mass_mₑ": 4.7, "effective_density_of_valence_states_at_300_K_per_cm3": 2.5e+20, "valence_top_at": "zone-boundary point k = (0, 0.5, 0)", "distance_to_the_next_valence_band_of_its_spin_eV": 0.25, "distance_to_the_valence_top_of_the_other_spin_eV": 1.29}, "ground_state": {"method": "r²SCAN+U", "program": "dft", "energy_above_hull_meV_per_atom": 55, "magnetic_order": "ferromagnetic"}, "notes_on_the_results": {"notes": ["Holes, whose edge lies at the zone-boundary point k = (0, 0.5, 0): 2.81 mₑ at 3° from [1−10], 35.4 at 13° from [110] and 110 at 12° from the normal to the ab plane, with a harmonic mean of 7.64. Their density-of-states mass, that of one band with both spins which would hold as many carriers as all their valleys do, is 4.69 mₑ. At the edge's own wavevector, the next band of its spin lies 0.33 eV lower. Among the states within 0.1 eV of the edge, that vertical distance falls to about 0.25 eV. The other spin's edge lies about 1.29 eV lower.", "The gap of these bands, 0.48 eV, is well under HSE06's, 1.96, but HSE06 can overstate the gaps of such compounds, so either may be the nearer.", "The real crystal may be a metal, without these band edges.", "The remaining notes are on the crystal's structure and ground state.", "The crystal's relaxation began in space group C2/c with 24 atoms in the primitive cell, and didn't keep that symmetry."], "on_the_method": {"known_error": "We have no test on magnets or on bands as narrow as its electrons' and holes', whose masses depend strongly on the functional and the U, and whose real carriers often hop as small polarons."}}, "run_times": {"this_property": ["r²SCAN+U single point with band energies, 4 runs (24 atoms, 160 k-points, spin-polarised): from 56 s (bands at 109 k-points) to 1.8 min (bands at 296 k-points) on 16 vCPUs, summing to 5.4 min.", "BoltzTraP2, band interpolation and Boltzmann transport (24 atoms, 5 bands, 365 irreducible k-points): 3 s on 4 vCPUs (AMD EPYC).", "Together these used 86 vCPU-minutes."]}}